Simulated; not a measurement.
{"formula": "Ni4AlSi", "space_group": "Pmc2_1", "property": "optical response and colour of a metal", "method": {"name": "r²SCAN", "program": "dft", "known_error": "In our tests on 21 metals, its reflectance near 633 nm missed the measured one by 4 percentage points in the median, but by 19 to 28 in copper, TiN and AuAl₂, and in an earlier test by 38 in VN."}, "notes": ["The spectrum is that of independent particles, without local fields or spin–orbit coupling. The free electrons' damping isn't calculated, but taken as 0.1 eV. The transitions between bands are smeared by 0.1 eV, and their lifetimes, which would smooth peaks and dips, are left out.", "A reflectance is a flat surface's at normal incidence, and the colour is that of its mirror reflection in daylight. They and ε are means over polarisations. The film is free-standing and has that mean ε, and the sunlight is AM1.5G. The sphere is far smaller than the wavelength, and a value for a range is a mean over photon energy.", "The lowest plasmon is taken as the first energy at which ε₁ rises through zero with an ε₂ under 2, or under 5 if that zero is sharp. The strongest peak of energy loss can lie far higher. Over 8 eV ε₁ often grazes zero, so the plasmon can be many eV wide, and another zero could have counted. Its energy hasn't been tested against measurement."], "structure": {"cell": {"a": 3.72, "b": 7.182, "c": 4.893}, "sites": [["Ni", "2a", 0, 0.0333, 0], ["Ni", "2a", 0, 0.3057, 0.3776], ["Ni", "2b", 0.5, 0.172, 0.7027], ["Ni", "2b", 0.5, 0.4757, 0.1176], ["Al", "2a", 0, 0.3586, 0.8604], ["Si", "2b", 0.5, 0.1511, 0.228]], "relaxed_in": "r²SCAN", "starting_structure": "a guess, made by putting other elements into another crystal's structure, and relaxing or resizing it with learned potentials"}, "values": {"unscreened_plasma_energy_of_free_electrons_eV": 2.92, "least_unscreened_plasma_energy_over_polarisations_eV": 2.42, "polarisation_of_plasmon_and_onset": "along a", "lowest_plasmon_eV": 19.58, "interband_onset_eV": null, "reflectance_percent": {"450 nm": 46, "550 nm": 56, "633 nm": 60, "650 nm": 61}, "permittivity_at_633_nm": {"ε1": -6.2, "ε2": 17}, "interband_ε2": {"0.5 eV": 67, "0.75 eV": 88, "1 eV": 50, "1.25 eV": 32, "1.5 eV": 24, "2 eV": 17, "3 eV": 9.3, "5 eV": 8.6}, "plasmonic_quality_−ε1/ε2_at_633_nm": 0.36, "colour_CIELAB": {"L*": 80, "a*": 0, "b*": 10, "C*": 10}, "sunlight_absorbed_by_an_opaque_piece_percent": 39, "daylight_through_a_10_nm_film_percent": 30, "width_of_hyperbolic_range_eV": 0.0, "absorption_of_a_small_sphere_in_water_um2_per_um3": {"400 to 700 nm": 22, "700 to 1350 nm": 4.6}, "mean_interband_ε2_from_800_to_2500_nm": 54}, "ground_state": {"method": "r²SCAN", "program": "dft", "energy_above_hull_meV_per_atom": 0, "magnetic_order": "none"}, "notes_on_the_results": {"notes": ["The free electrons' plasma energy is 2.92 eV (3.6 along a, 2.6 along b and 2.4 along c). The plasmon is given for light polarised along a, where the crystal conducts best. That polarisation's ε₁ first rises through zero at 0.50 eV, but with an ε₂ of 68 that is too damped to count as a plasmon. The lowest zero that is sharp, or has little loss, is the plasmon at 19.58 eV.", "Up to 8 eV, the mean ε₂ of the transitions between bands has local peaks of 104 at 0.7 eV and 9.2 at 5.6 eV. For light polarised along a, the ε₂ of the transitions between bands is already over 1 at 0.3 eV, the lowest energy that is looked at, so no onset is given. A clear window, in which it stays under 1 just above the plasmon, is looked for only where the plasmon lies under 5 eV.", "At 633 nm, depending on the polarisation, it reflects 57% along a, 66% along b and 58% along c, a contrast of 8 points by the unrounded values.", "The absorption of a small sphere of it in water has no strong, clear peak between 0.5 and 5 eV. The sphere's plasmon needs ε₁ near −3.5 and a small ε₂.", "From 0.66 eV to 1.06 eV, ε₁ is negative for one polarisation and positive for another, and that is the widest of several such stretches. But to count as hyperbolic it has to be larger in size than ε₂ in both, and no such range is 0.05 eV wide. Within that stretch it comes nearest at 0.72 eV, where ε is −18 + 79i along a, −23 + 142i along b and 15 + 74i along c."]}, "run_times": {"this_property": ["r²SCAN single point with independent-particle optics (12 atoms, 480 k-points, 240-point k-mesh for the optics, 164 bands, k·p interpolation between the k-points): 3.4 min on 4 vCPUs (AMD EPYC)."]}}